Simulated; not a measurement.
{"formula": "ErTmO2Se", "space_group": "P2_1/m", "property": "refractive index and optical absorption", "method": {"name": "r²SCAN by independent particles, moved to HSE06's gap, without excitons, local fields, phonons or spin–orbit coupling", "program": "our DFT code", "known_error": "We have no test with 4f electrons held in the core, and in our tests on 54 other crystals with direct gaps over 1.2 eV, it missed the refractive index measured below the gap by 3% on average."}, "notes": ["The 4f electrons of Er and Tm are held in the core, so every transition from or to them is missing, and the real crystal can absorb light below these onsets.", "The onsets share the error of HSE06's gap. In our tests on six semiconductors with 4f electrons in the core, HSE06's gap was narrower than the measured one, mostly an edge of absorption, by 0.35 eV on average and by up to 0.6.", "Coordinates of k are in the reciprocal axes of the conventional cell.", "The remaining notes are on the crystal's structure and ground state.", "Er and Tm are calculated as trivalent, with their 4f electrons held in the core, so those moments and levels are left out. Their PAW files are pslibrary's, regenerated with an added f projector that was set by agreement with VASP.", "Tm's empty 4f level may really lie below the conduction band, and narrow the gap.", "The gap in r²SCAN is usually too narrow, unless a real 4f level lies inside it."], "values": {"refractive_index_at_long_wavelengths": 2.21, "electronic_permittivity": 4.9, "refractive_index_at_589_nm": 2.29, "refractive_index_at_589_nm_by_polarisation": {"perpendicular to the bc plane": 2.21, "along b": 2.28, "along c": 2.38}, "birefringence_at_long_wavelengths": 0.134, "birefringence_at_589_nm": 0.164, "abbe_number": 21, "onset_of_direct_absorption_at_1_per_μm_eV": 3.92, "onset_above_band_gap_eV": 0.13, "onset_of_direct_absorption_at_10_per_μm_eV": 4.57, "direct_absorption_at_589_nm_per_μm": 0, "efficiency_of_an_ideal_solar_cell_0.5_μm_thick_by_direct_absorption_percent": 0.1}, "structure": {"cell": {"a": 6.342, "b": 3.935, "c": 7.428, "beta": 106.99}, "sites": [["Er", "2e", 0.1794, 0.25, 0.4237], ["Tm", "2e", 0.1755, 0.25, 0.9158], ["O", "2e", 0.9795, 0.25, 0.6234], ["O", "2e", 0.9873, 0.25, 0.1186], ["Se", "2e", 0.5449, 0.25, 0.26]], "relaxed_in": "r²SCAN", "starting_structure": "a calculated one from the Alexandria database"}, "ground_state": {"method": "r²SCAN", "program": "our DFT code", "energy_above_hull_meV_per_atom": 0, "magnetic_order_without_4f_moments": "none"}, "notes_on_the_results": {"notes": ["Every transition is moved up by 0.38 eV, which makes the least direct gap 3.83 eV, as in HSE06. The band gap in HSE06 is 3.79 eV, and without phonons nothing is absorbed between the two.", "The transition across r²SCAN's least direct gap, at the zone-boundary point k = (0.5, 0, 0), is allowed: its Kane energy 2|p|²/m is 1.64 eV, as a mean over polarisations.", "Some polarisation reaches 1 per μm at 3.84 eV, and at 4.65 eV all of them do, a spread of 0.81 eV. The first polarisation lies along b and the last nearly perpendicular to the bc plane, 90° apart.", "Up to 11 eV, the mean ε₂, smoothed by 0.1 eV, has peaks of 8.1 at 5.2 eV, 6.8 at 6.8 eV and 7.0 at 8.2 eV."]}, "run_times": {"this_property": ["Our DFT code, HSE06 single point with band energies (10 atoms, 45 k-points, bands at 8 k-points): 2.4 min on 16 vCPUs (Intel Xeon).", "Our DFT code, r²SCAN single point with independent-particle optics (10 atoms, 96 k-points, 48-point k-mesh for the optics, 106 bands, k·p interpolation between the k-points): 84 s on 4 vCPUs (Intel Xeon).", "Our DFT code, r²SCAN single point with independent-particle optics (10 atoms, 96 k-points, 1 k-point for the optics, 38 empty bands): 28 s on 4 vCPUs (Intel Xeon).", "Together these used 45 vCPU-minutes."]}}